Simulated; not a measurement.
{"property": "migration barrier of a dopant or an impurity", "host": "HfO2", "host_structure": "monoclinic", "guest": "Ta", "defect": "interstitial Ta", "charge": 5, "unpaired_electrons": 0, "choice_of_charge": "A rough first look in r²SCAN tried the charges +5, +4, +3 and +2. This one was taken as the lowest of those over part of the gap. It needn't be the stable one at a given Fermi level.", "definition": "The highest point of the lowest path that was found on which the guest can travel without end in at least one direction, counted from the defect's lowest form (a form is a relaxed local minimum), at a fixed charge and spin. As for diffusion in equilibrium, the path needn't pass through that form, though a guest that starts there has to get out of it first. The guest may take a host atom's site while that atom stays beside it (within 3.3 Å for the lowest form, unless the path has a lower one, and about 4.7 Å on the way, or 0.3 Å more in the larger cell). It leaves out the energy to form the defect, and any trapping at others.", "method": "Plane-wave PAW DFT in our DFT code, on the host's r²SCAN lattice, with the supercell fixed and all atoms free. Forms were relaxed from many starts and joined by climbing-image elastic bands, in r²SCAN at 420 eV, in 96 sites with one mean-value k-point. The search then went on from its low forms and hops in 240 sites with the Γ point. In all it took 242 relaxations and 194 bands in r²SCAN. r²SCAN's barrier is from single points on the deciding structures, at 520 eV with one mean-value k-point. HSE06's adds to each of those the change from r²SCAN to HSE06 in the 96-site cell, where both relaxed the forms and the bands. HSE06 had no search of its own. The barrier has no spin polarisation. Single points at 420 eV, with the searches' k-points, then tested the lowest form and the highest saddle against r²SCAN's triplet and, if that lay under 2.5 eV above, against a start with opposite spins. Warnings about magnetism can come from those. A charged cell has a uniform background, and no correction, which would nearly cancel in a barrier. There is no zero-point, thermal, spin–orbit or added dispersion term.", "known_errors": "Against measured barriers of interstitials, r²SCAN missed 13 in covalent semiconductors, mostly silicon, by 0.11 eV on average (at worst 0.75 too low); 5 of H, Li and He in TiO₂, SnO₂ and In₂O₃ by 0.42 eV on average (at worst 1.15 too low); and 10 loosely measured ones, most in nitrides, by 0.43 eV on average (at worst 1.15 too low). HSE06 did about as well. None was of a halogen or in HfO₂, ZrO₂ or Al₂O₃, and a measured barrier can include trapping or be along a harder direction. The search can miss a lower form or path. A second one, with other random starts and twice the effort, moved 3 of 97 barriers by over 0.1 eV. VASP, on the same structures, came within 0.02 eV of 18 r²SCAN barriers of closed-shell defects in hosts with a gap, on average, and 0.11 at worst.", "migration_barrier_eV": {"r2SCAN": 2.44, "HSE06": 2.35}, "r2SCAN_barrier_is_for_travel": "along [1 0 1]", "directions": {"about": "These are r²SCAN's as relaxed, and those by extent count from form A. Directions and planes are in the conventional cell, and stand for their equivalents, which together may span more dimensions than one path does. All but the lowest had a lighter search, and so are upper bounds.", "r2SCAN_barriers_by_extent_of_travel_eV": {"along [1 0 1]": 2.45, "within the (0 1 0) plane": 2.64, "in all three dimensions": 2.71}, "if_it_never_rests_on_a_host_site": {"r2SCAN_barrier_eV": 2.57, "from_a_form_whose_r2SCAN_energy_is_eV": 0.14, "which_is": "Ta between the sites. Nearest to the guest are 7 O at 1.91 to 2.33 Å."}}, "path": {"about": "Structures and energies here are r²SCAN's as relaxed, before the final single points, and energies count from form A. A letter stands for all of a form's copies by symmetry, and a hop may be taken either way. Up to five of the lowest forms are listed, with those on the path. Other atoms than those named may lie well off their sites.", "forms": {"A": {"r2SCAN_energy_eV": 0.0, "is": "Ta on a site of Hf, with a displaced Hf atom 3.2 Å from it. Nearest to the guest are 5 O at 1.89 to 2.10 Å and 1 O at 2.35 Å."}, "B": {"r2SCAN_energy_eV": 0.13, "is": "Ta on a site of Hf, with a displaced Hf atom 3.2 Å from it. Nearest to the guest are 5 O at 1.88 to 2.06 Å and 1 O at 2.34 Å."}, "C": {"r2SCAN_energy_eV": 0.14, "is": "Ta on a site of Hf, with a displaced Hf atom 3.0 Å from it. Nearest to the guest are 6 O at 1.87 to 2.19 Å."}, "D": {"r2SCAN_energy_eV": 0.14, "is": "Ta between the sites. Nearest to the guest are 7 O at 1.91 to 2.33 Å."}, "E": {"r2SCAN_energy_eV": 0.21, "is": "Ta between the sites. Nearest to the guest are 7 O at 1.91 to 2.29 Å."}, "F": {"r2SCAN_energy_eV": 0.35, "is": "Ta 0.5 Å from a site of Hf, with a displaced Hf atom 2.7 Å from it. Nearest to the guest are 3 O at 1.88 to 1.92 Å and 4 O at 2.19 to 2.31 Å."}, "G": {"r2SCAN_energy_eV": 0.38, "is": "Ta between the sites, with a displaced Hf atom 2.9 Å from it. Nearest to the guest are 6 O at 1.91 to 2.08 Å."}, "H": {"r2SCAN_energy_eV": 0.45, "is": "Ta between the sites. Nearest to the guest are 6 O at 1.92 to 2.05 Å."}, "I": {"r2SCAN_energy_eV": 1.46, "is": "Ta between the sites, with a displaced Hf atom 2.9 Å from it. Nearest to the guest are 5 O at 1.84 to 2.07 Å."}, "J": {"r2SCAN_energy_eV": 1.52, "is": "Ta between the sites. Nearest to the guest are 6 O at 1.87 to 2.08 Å."}, "K": {"r2SCAN_energy_eV": 1.74, "is": "Ta 0.4 Å from a site of Hf, with a displaced Hf atom 3.1 Å from it. Nearest to the guest are 6 O at 1.89 to 2.18 Å."}, "L": {"r2SCAN_energy_eV": 2.0, "is": "Ta between the sites. Nearest to the guest are 4 O at 1.83 to 2.04 Å and 1 O at 2.25 Å."}}, "hops": [{"hop": 1, "between": ["K", "A"], "largest_moves": "Hf by 2.0 Å", "r2SCAN_energies_along_it_eV": [1.74, 1.91, 2.31, 1.43, 0.37, 0.0]}, {"hop": 2, "between": ["K", "F"], "largest_moves": "Hf by 1.5 Å, Hf by 1.1 Å and Ta by 0.4 Å", "r2SCAN_energies_along_it_eV": [1.74, 2.29, 1.94, 1.42, 0.73, 0.45, 0.35]}, {"hop": 3, "between": ["F", "G"], "largest_moves": "Ta by 0.9 Å", "r2SCAN_energies_along_it_eV": [0.35, 0.44, 0.63, 0.48, 0.38]}, {"hop": 4, "between": ["D", "G"], "largest_moves": "Ta by 2.4 Å and Hf by 1.9 Å", "r2SCAN_energies_along_it_eV": [0.14, 1.54, 2.07, 2.4, 2.24, 2.18, 2.08, 1.53, 1.44, 0.71, 0.38]}, {"hop": 5, "between": ["D", "H"], "largest_moves": "Ta by 0.7 Å, O by 0.6 Å and O by 0.6 Å", "r2SCAN_energies_along_it_eV": [0.14, 0.29, 0.45, 0.54, 0.45]}, {"hop": 6, "between": ["G", "J"], "largest_moves": "Ta by 0.8 Å, O by 0.8 Å and O by 0.7 Å", "r2SCAN_energies_along_it_eV": [0.38, 0.49, 0.77, 1.08, 1.41, 1.57, 1.55, 1.52]}, {"hop": 7, "between": ["J", "L"], "largest_moves": "Hf by 1.4 Å and Ta by 0.9 Å", "r2SCAN_energies_along_it_eV": [1.52, 1.71, 2.08, 2.45, 2.31, 2.14, 2.0], "is_the_highest": true}, {"hop": 8, "between": ["I", "L"], "largest_moves": "Ta by 0.7 Å and O by 0.7 Å", "r2SCAN_energies_along_it_eV": [1.46, 1.53, 1.75, 1.92, 1.99, 2.01, 2.0]}, {"hop": 9, "between": ["I", "F"], "largest_moves": "Hf by 1.3 Å and Ta by 1.0 Å", "r2SCAN_energies_along_it_eV": [1.46, 1.88, 2.1, 1.69, 0.78, 0.35]}], "a_sequence_of_hops_that_repeats": [1, 2, 3, 4, 5, 5, 4, 6, 7, 8, 9, 2, 1], "at_the_highest_saddle": "Nearest to the guest are 5 O at 1.84 to 2.12 Å."}, "r2SCAN_as_relaxed_by_sites_in_the_supercell_eV": {"96": 2.52, "240": 2.45, "96, for the larger cell's form and saddle": 2.69}, "structures": {"about": "The cells are the host's r²SCAN ones. The atoms are those within 4.5 Å of the guest, in Å from it, as r²SCAN relaxed them. The saddle needn't lie beside the lowest form.", "space_group": "P2_1/c (14)", "conventional_cell_ang": [[5.114, 0.0, 0.0], [0.0, 5.182, 0.0], [-0.871, 0.0, 5.223]], "supercell_ang": [[-3.373, 10.363, -10.446], [3.373, 10.363, 10.446], [14.471, 0.0, 5.223]], "lowest_form": ["Ta 0.00 0.00 0.00", "O 1.51 -1.10 0.25", "O 0.98 1.42 -0.77", "O 0.48 0.63 1.81", "O -0.90 -1.28 -1.31", "O -1.82 0.89 0.55", "O -1.25 -1.59 1.19", "O -1.32 1.10 -1.90", "Hf -2.92 -0.01 -1.25", "Hf 2.36 -0.43 2.19", "Hf 0.34 2.19 -2.73", "Hf -0.52 2.25 2.68", "Hf -2.79 -0.46 2.18", "O 1.15 -1.91 2.86", "Hf -2.28 -2.79 -0.41", "O 2.00 -1.91 -2.35", "Hf -2.31 2.79 -0.47", "O 3.36 1.10 0.94", "O 1.46 0.64 -3.41", "O -3.61 -1.13 0.23", "Hf 2.81 2.60 -0.47", "O 1.03 -3.65 -0.74", "Hf 2.80 -2.63 -0.48", "O -1.23 3.55 1.17", "Hf -1.68 -0.43 -3.60", "Hf -0.55 -3.04 2.61", "O -0.76 3.72 -1.46", "Hf 0.38 -3.09 -2.66", "O -2.11 1.06 3.46", "O -3.05 -1.78 -2.33", "O 3.82 1.04 -1.67", "O 3.84 -1.55 1.16", "O 1.57 4.04 0.25", "O -1.66 -1.46 3.79", "O -4.11 1.47 -0.73", "O -0.24 -1.64 -4.14", "O 2.02 3.22 -2.35", "Hf 3.22 -0.42 -3.10", "O 1.19 3.23 2.88"], "highest_saddle": ["Ta 0.00 0.00 0.00", "O 0.48 -1.50 0.96", "O 1.19 1.36 0.56", "O -1.27 1.38 -0.30", "O 1.02 -0.64 -1.56", "O -1.43 -1.23 -0.96", "O -1.85 -0.41 1.44", "Hf 0.17 -2.78 -0.74", "Hf -2.98 0.18 -0.36", "Hf 0.08 2.91 -0.88", "O 1.62 1.73 -1.93", "Hf 3.01 0.46 -1.14", "Hf -1.08 0.32 3.14", "O 3.09 -0.63 1.52", "O -0.66 2.15 -2.76", "Hf 0.47 0.64 -3.49", "O 0.42 -0.99 3.43", "O -1.47 2.17 2.55", "Hf 2.02 -2.05 2.33", "O -1.17 -0.53 -3.63", "O 3.49 -1.46 -1.09", "O 0.71 1.55 3.60", "O 1.34 -3.69 0.87", "O -0.61 -3.15 -2.61", "O -1.07 -4.05 0.00", "O 0.78 4.08 0.68", "O -3.49 1.61 -1.77", "Hf -2.33 -2.05 -2.93", "Hf 1.87 3.07 2.35", "O -3.86 1.66 0.89", "O 4.07 1.40 0.15", "O -1.63 3.88 -1.09", "O -1.48 -3.15 2.61", "O 1.76 -3.60 -1.77", "O -3.87 -0.93 -1.92", "O -4.29 -1.04 0.72", "Hf -3.21 -2.13 2.29"]}, "warnings_in_any_run_including_those_set_aside": {"cutoff_below_recommended": "The cutoff of 420 eV is below the recommended 500 eV.", "changed_orbitals": "An atom's p, d or f electrons moved to other orbitals or atoms between two SCF runs.", "changed_spin": "The magnetic moment of an atom or the cell changed by 0.2 Bohr magnetons between two SCF runs.", "neb_end_point": "The first end point is at least 0.031 eV higher than another geometry on the same side of the energy maximum, so the barrier from this end point is underestimated.", "barrier_in_doubt": "The path is highest at an end point, so it has no barrier, to the accuracy of force_tolerance.", "lost_moment": "An atom or the cell lost its initial magnetic moment.", "neb_electronic_states": "The barrier may be based on energies from two different electronic states."}, "run_times": ["a first look at one charge, with several r²SCAN relaxations side by side, in our DFT code (97 atoms): 676 s on 16 vCPUs (AMD EPYC).", "a stretch of the search, which is many r²SCAN relaxations and elastic bands, in our DFT code, 10 runs (97 to 241 atoms): 930 to 7,239 s each on 16 vCPUs (AMD EPYC).", "r²SCAN single point, in our DFT code, 2 runs (97 atoms): 41 to 48 s each on 16 vCPUs (AMD EPYC).", "r²SCAN single point, at the higher cutoff and on the finer mesh, in our DFT code, 8 runs (241 atoms): 113 to 154 s each on 16 vCPUs (AMD EPYC).", "relaxations in r²SCAN and then in HSE06, in our DFT code, 3 runs (97 atoms): 129 to 175 s each on 16 vCPUs (AMD EPYC).", "elastic bands in r²SCAN and then in HSE06, with their ends' relaxations, in our DFT code, 5 runs (97 atoms): 765 to 1,361 s each on 16 vCPUs (AMD EPYC).", "HSE06 single point, in our DFT code (97 atoms): 123 s on 16 vCPUs (AMD EPYC).", "r²SCAN single points that test a closed shell against spin-polarised states, in our DFT code, 3 runs (97 to 241 atoms): 65 to 330 s each on 16 vCPUs (AMD EPYC)."]}